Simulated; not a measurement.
{"formula": "SmMnSbO", "space_group": "P4/nmm", "property": "Bader charges", "method": {"name": "r²SCAN, with Bader's analysis of the density", "program": "our DFT code", "known_error": "In our tests on ten compounds of lanthanides with 4f in the core, our DFT code's charge on the lanthanide was 0.03 to 0.08 e higher than VASP's, and no other element's differed by more."}, "notes": ["A Bader charge is not an oxidation state: in a salt it's usually smaller, and in an alloy it also counts how the atoms share the space.", "Our own script averages the atoms' charges, and gives any maximum of the density on a bond between two like atoms of a non-metal or metalloid to those atoms.", "The values leave out spin–orbit coupling.", "The remaining notes are on the crystal's structure and ground state.", "Sm is calculated as trivalent, with its 4f electrons held in the core, so their moment and levels are left out. Its PAW file is pslibrary's, regenerated with an added f projector that was set by agreement with VASP.", "Sm's empty 4f level may really lie below the conduction band, and narrow the gap.", "The ground state's values with spin–orbit coupling are our DFT code's without it, plus the changes that VASP finds in r²SCAN, since our DFT code can't add it with our PAW files that hold 4f electrons in the core.", "r²SCAN can choose the wrong magnetic order, or give one to a crystal that really has none."], "caution": "The crystal's structure or ground state is in some doubt; see the notes after the results.", "values": {"mean_charges_e": {"Sm": 2.06, "Mn": 0.62, "Sb": -1.27, "O": -1.4}, "mean_basin_volumes_Å3": {"Sm": 17.4, "Mn": 15.0, "Sb": 35.5, "O": 13.5}}, "structure": {"origin_choice": 2, "cell": {"a": 4.135, "c": 9.51}, "sites": [["Sm", "2c", 0.25, 0.25, 0.3866], ["Mn", "2a", 0.75, 0.25, 0], ["Sb", "2c", 0.25, 0.25, 0.8154], ["O", "2b", 0.75, 0.25, 0.5]], "relaxed_in": "r²SCAN", "starting_structure": "a calculated one from the Materials Project"}, "ground_state": {"method": "r²SCAN", "program": "our DFT code", "energy_above_hull_meV_per_atom": 0, "magnetic_order_without_4f_moments": "antiferromagnetic"}, "notes_on_the_results": {"notes": ["The remaining notes are on the crystal's structure and ground state.", "Without a U, the gap in r²SCAN of a compound with moments on an open d shell can be several times too narrow."]}, "run_times": {"this_property": ["Our DFT code, r²SCAN single point with Bader charges (8 atoms, 256 k-points, spin-polarised): 45 s on 4 vCPUs (AMD EPYC)."]}}